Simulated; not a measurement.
{"material": "amorphous SiO₂/largely crystalline HfO₂ with an oxide layer of Rb, at 10.9×10¹⁴ cations/cm²", "family": "thinner and thicker dipole layers between amorphous silica and largely crystalline hafnia", "design": {"dopant": "Rb", "codopant": null, "share": 50, "cations": 12}, "added_cations_1e14_per_cm2": {"Rb": 10.88}, "method": "Learned potentials made this structure. NEP89 quenched the two films, and PET-MAD relaxed them, and then, with every mass set to 25 u, melted the middle of the stack at 5000 K, held it at 3200 K for 4.5 ps, cooled it to 1400 K in 9 ps and then to 100 K, and relaxed it. r²SCAN at 500 eV (PAW, Γ point, dipole correction) then relaxed it for up to 12 steps, towards 0.12 eV/Å. Atoms tagged 0 stayed where the potentials put them, and those tagged 2 moved as one body. The undoped stacks' and crystalline oxides' values were calculated beforehand in the DFT code, with the same PAW files. A threshold shift is the vacuum step of a blank, which is the same stack with a layer of HfO₂, less this stack's. The blank's layer has as many cations as this one. What HSE06 adds to the blank is taken from a blank with eight. No cell was tested for whether bonds still join the silica to the hafnia.", "check_against_measurements": "At this dose the method failed its check. With La, Al and Y, mean shifts from the blank were 0.37 V off, where predicting no shift gives 0.29, though the three came out in the measured order. From the stack with no layer, which wasn't the check's zero, they were 0.20 V off. The measured values were interpolated or scaled from other doses, and the other elements and quantities are unchecked at this one. No measured shift was compared for Rb.", "limits": "There is no silicon channel, gate metal or fixed charge, and the layer was put at the interface by hand. The potentials have no explicit long-range electrostatics. PET-MAD's energies favour large dipoles more than r²SCAN's do, so it probably exaggerates differences between layers. The slab's free faces can set its gap. The melt's height is fixed by an assumed volume for each oxide, which the added thickness mostly repeats.", "note": "This is one small glass. Its step scatters from glass to glass by 0.6 to 1.2 V, depending on the layer, so only the mean of many is a prediction. A state's shares are as the DFT code divides it among the atoms, and another division would give other shares.", "zero_of_the_shifts": "The blank only adds HfO₂ to HfO₂, which should shift nothing, yet its vacuum step lies 0.41 ± 0.05 V from that of the stack with no layer, for an unknown cause. So the zero of these shifts is unsure by about that much, and those from the blank were mostly more negative than the measured ones.", "threshold_shift_of_all_cells_V": {"mean": -2.973, "standard_error": 0.124, "cells": 98, "mean_from_the_stack_with_no_layer": -2.576}, "r2SCAN": {"vacuum_step_hafnia_less_silica_eV": 0.775, "slab_gap_eV": 3.01, "highest_filled_state_shares": {"O": 0.95, "Si": 0.0, "Hf": 0.04, "Rb": 0.0}, "lowest_empty_state_shares": {"O": 0.48, "Si": 0.09, "Hf": 0.02, "Rb": 0.4}, "threshold_shift_V": -2.799, "largest_force_left_eV_per_angstrom": 0.737, "dopants": {"Rb": {"effective_coordination_number": 5.0, "oxygen_bond_angstrom": 2.859, "share_of_its_oxygens_on_Si": 0.53, "share_of_its_oxygens_on_Hf": 0.47}}, "Si_O_Si_bridges": 45, "oxygens_on_one_Si": 6, "O_O_bonds": 0}, "structure_from_the_learned_potentials": {"cell_angstrom": [10.5, 10.5, 31.0], "elements": "O Si Si Si O O O Si O O O O O O O Si O O Si Si O O Si O O Si O O Si O Si O Si O Si O O O Si O O O O O Si Si O O O Si O O O O Si O O Si O O O O O Si O Si O Si Si Si O O O O O Hf O Hf O O Hf Hf Hf Hf Hf O O O Hf O O O O Hf O Hf O O O O O O O O O O O O O Hf O Hf Hf O Hf Hf O O O O Hf Hf O O O Hf O O Hf O Hf Hf Hf O O O Hf O O O O Hf O O Rb Rb O Rb Rb O O Rb Rb Rb Rb Rb O Rb O O Rb Rb", "tags": "111010100110101011000100100011101000011111101111011010101000010100111010111121111111212121222221221212221222122122211111211122211122221122122121111111111111111111", "positions_angstrom": [[0.168, 7.308, 11.254], [5.582, 9.369, 10.102], [1.004, 10.316, 11.247], [6.634, 8.382, 7.553], [5.562, 0.463, 10.43], [3.826, 2.789, 8.868], [5.945, 8.606, 11.506], [9.465, 2.589, 8.321], [0.504, 2.255, 7.857], [8.189, 7.596, 11.117], [2.137, 9.215, 11.171], [0.215, 10.23, 7.814], [1.715, 0.205, 15.292], [9.564, 5.928, 6.133], [9.968, 9.741, 11.119], [0.152, 10.073, 6.179], [10.476, 5.169, 10.009], [6.24, 3.081, 10.925], [8.408, 1.641, 5.884], [4.251, 2.934, 7.328], [5.741, 6.997, 7.555], [8.552, 7.517, 15.676], [5.97, 5.375, 7.476], [7.142, 5.053, 6.412], [6.344, 5.773, 11.425], [5.689, 0.572, 6.146], [8.088, 7.968, 7.01], [10.138, 7.206, 8.444], [0.174, 3.736, 10.686], [2.052, 7.027, 9.605], [5.845, 4.585, 10.412], [8.391, 1.663, 7.519], [3.321, 3.296, 10.286], [6.766, 9.087, 8.995], [2.854, 0.858, 6.192], [1.548, 0.157, 5.52], [4.211, 0.313, 5.476], [1.219, 0.859, 10.036], [3.011, 7.903, 10.651], [10.228, 2.003, 14.413], [4.205, 4.656, 10.529], [9.268, 8.521, 13.322], [1.756, 3.496, 10.459], [4.683, 4.481, 7.029], [9.501, 8.295, 11.733], [7.958, 8.32, 14.44], [6.962, 7.29, 13.49], [9.616, 2.678, 9.972], [3.076, 2.492, 6.267], [5.366, 1.742, 11.462], [4.168, 8.67, 9.712], [6.43, 4.784, 8.912], [3.5, 7.174, 11.953], [9.149, 4.119, 7.924], [6.792, 7.28, 11.874], [2.651, 0.53, 7.802], [1.096, 0.524, 12.688], [9.586, 7.378, 6.91], [9.504, 0.503, 5.485], [8.792, 3.213, 5.485], [6.974, 1.133, 5.295], [3.791, 2.205, 11.379], [6.045, 9.573, 6.64], [1.203, 1.183, 14.182], [5.433, 1.809, 7.182], [8.686, 4.574, 6.43], [10.387, 3.631, 12.285], [0.431, 3.434, 13.839], [0.469, 6.689, 9.756], [1.196, 0.878, 8.436], [7.243, 9.698, 14.765], [10.424, 8.464, 6.013], [8.176, 2.234, 18.253], [6.672, 2.603, 20.362], [1.405, 10.401, 21.851], [6.506, 3.339, 18.317], [10.197, 1.276, 23.89], [3.176, 4.052, 21.549], [6.406, 7.935, 19.923], [8.493, 5.099, 21.26], [4.865, 1.394, 20.346], [10.108, 4.025, 21.64], [10.182, 9.136, 21.505], [6.798, 9.221, 21.462], [6.697, 5.055, 25.278], [1.457, 2.679, 22.106], [4.948, 9.007, 25.643], [4.765, 2.633, 22.003], [4.949, 7.639, 24.172], [3.032, 2.698, 20.061], [3.193, 3.804, 23.692], [6.697, 6.522, 23.884], [10.2, 3.804, 23.695], [10.197, 5.053, 25.281], [3.195, 1.275, 23.887], [8.479, 1.424, 20.256], [4.944, 3.757, 25.643], [1.45, 9.003, 25.644], [3.338, 7.953, 19.908], [10.196, 6.523, 23.888], [3.085, 0.194, 19.935], [1.449, 3.756, 25.655], [1.446, 0.946, 25.705], [8.447, 0.95, 25.704], [5.092, 1.95, 18.33], [8.443, 6.201, 25.702], [6.704, 3.802, 23.695], [4.948, 0.948, 25.697], [5.031, 5.187, 21.935], [4.948, 2.389, 24.171], [6.704, 9.052, 23.689], [1.41, 1.387, 20.522], [1.446, 7.638, 24.169], [1.446, 6.2, 25.702], [8.448, 7.64, 24.17], [1.623, 6.69, 20.008], [6.761, 0.167, 19.878], [1.225, 6.146, 18.203], [8.5, 2.612, 22.048], [1.554, 7.867, 22.021], [10.197, 10.3, 25.275], [3.181, 9.25, 21.555], [10.291, 2.797, 20.076], [6.216, 5.026, 19.592], [3.199, 6.524, 23.888], [6.699, 10.303, 25.274], [10.199, 9.052, 23.688], [4.895, 7.856, 22.065], [6.768, 4.148, 21.592], [8.466, 7.97, 22.037], [1.446, 2.391, 24.179], [8.449, 2.393, 24.176], [3.196, 10.3, 25.274], [8.452, 3.758, 25.653], [8.533, 10.411, 21.626], [10.286, 0.292, 19.772], [3.196, 5.052, 25.279], [6.701, 1.274, 23.884], [0.063, 8.031, 19.895], [4.949, 6.2, 25.705], [8.45, 9.006, 25.645], [4.983, 6.588, 20.46], [3.196, 9.052, 23.687], [1.24, 5.151, 21.315], [8.395, 1.113, 12.473], [10.34, 3.784, 17.442], [6.205, 4.058, 16.558], [1.582, 9.383, 17.897], [4.119, 9.549, 13.422], [4.963, 10.339, 21.677], [0.246, 4.697, 14.728], [3.794, 4.927, 13.323], [8.799, 10.238, 17.099], [0.723, 7.288, 15.02], [7.848, 4.919, 14.661], [5.226, 9.401, 18.036], [1.936, 2.691, 13.914], [8.505, 6.628, 18.842], [3.373, 5.415, 20.006], [5.743, 1.405, 12.938], [3.282, 4.202, 17.613], [5.774, 1.486, 15.522]]}, "structure_after_r2SCAN": {"cell_angstrom": [10.5, 10.5, 31.0], "elements": "O Si Si Si O O O Si O O O O O O O Si O O Si Si O O Si O O Si O O Si O Si O Si O Si O O O Si O O O O O Si Si O O O Si O O O O Si O O Si O O O O O Si O Si O Si Si Si O O O O O Hf O Hf O O Hf Hf Hf Hf Hf O O O Hf O O O O Hf O Hf O O O O O O O O O O O O O Hf O Hf Hf O Hf Hf O O O O Hf Hf O O O Hf O O Hf O Hf Hf Hf O O O Hf O O O O Hf O O Rb Rb O Rb Rb O O Rb Rb Rb Rb Rb O Rb O O Rb Rb", "tags": "111010100110101011000100100011101000011111101111011010101000010100111010111121111111212121222221221212221222122122211111211122211122221122122121111111111111111111", "positions_angstrom": [[0.204, 7.217, 11.223], [5.64, 9.432, 10.125], [0.945, 10.306, 11.233], [6.634, 8.382, 7.553], [5.751, 0.512, 10.431], [3.826, 2.789, 8.868], [6.048, 8.648, 11.496], [9.465, 2.589, 8.321], [0.504, 2.255, 7.857], [8.226, 7.489, 11.043], [2.114, 9.244, 11.226], [0.215, 10.23, 7.814], [2.306, 0.514, 14.968], [9.564, 5.928, 6.133], [9.943, 9.657, 11.083], [0.152, 10.073, 6.179], [10.712, 5.122, 9.853], [6.33, 3.114, 10.947], [8.408, 1.641, 5.884], [4.251, 2.934, 7.328], [5.741, 6.997, 7.555], [8.644, 7.086, 15.504], [5.97, 5.375, 7.476], [7.142, 5.053, 6.412], [6.31, 5.789, 11.362], [5.689, 0.572, 6.146], [8.088, 7.968, 7.01], [10.138, 7.206, 8.444], [0.231, 3.729, 10.665], [2.116, 7.148, 9.57], [5.837, 4.568, 10.408], [8.391, 1.663, 7.519], [3.369, 3.202, 10.345], [6.766, 9.087, 8.995], [2.854, 0.858, 6.192], [1.548, 0.157, 5.52], [4.211, 0.313, 5.476], [1.196, 0.828, 10.021], [3.051, 8.007, 10.66], [10.58, 2.223, 14.45], [4.205, 4.595, 10.567], [9.278, 8.392, 13.271], [1.8, 3.331, 10.554], [4.683, 4.481, 7.029], [9.522, 8.195, 11.684], [8.022, 8.054, 14.426], [6.965, 7.165, 13.414], [9.634, 2.701, 9.965], [3.076, 2.492, 6.267], [5.533, 1.746, 11.502], [4.196, 8.812, 9.749], [6.43, 4.784, 8.912], [3.607, 7.283, 11.925], [9.149, 4.119, 7.924], [6.817, 7.261, 11.81], [2.651, 0.53, 7.802], [0.922, 0.594, 12.628], [9.586, 7.378, 6.91], [9.504, 0.503, 5.485], [8.792, 3.213, 5.485], [6.974, 1.133, 5.295], [3.934, 2.106, 11.38], [6.045, 9.573, 6.64], [1.458, 1.368, 13.952], [5.433, 1.809, 7.182], [8.686, 4.574, 6.43], [10.372, 3.782, 12.262], [0.674, 3.626, 13.707], [0.562, 6.691, 9.704], [1.196, 0.878, 8.436], [7.335, 9.424, 14.825], [10.424, 8.464, 6.013], [7.743, 3.119, 17.698], [6.25, 3.498, 19.791], [0.985, 11.304, 21.354], [6.041, 4.175, 17.724], [9.783, 2.174, 23.372], [2.755, 4.945, 21.043], [5.988, 8.832, 19.356], [8.047, 5.968, 20.742], [4.462, 2.274, 19.848], [9.679, 4.921, 21.144], [9.745, 10.038, 20.998], [6.363, 10.096, 20.941], [6.283, 5.953, 24.761], [1.035, 3.588, 21.584], [4.534, 9.905, 25.126], [4.383, 3.55, 21.476], [4.534, 8.537, 23.655], [2.612, 3.592, 19.56], [2.778, 4.703, 23.175], [6.282, 7.421, 23.366], [9.786, 4.703, 23.178], [9.782, 5.952, 24.764], [2.78, 2.174, 23.37], [8.056, 2.35, 19.748], [4.53, 4.656, 25.126], [1.035, 9.902, 25.127], [2.931, 8.859, 19.398], [9.782, 7.422, 23.371], [2.662, 1.081, 19.428], [1.035, 4.655, 25.138], [1.032, 1.845, 25.188], [8.032, 1.848, 25.186], [4.637, 2.779, 17.811], [8.029, 7.1, 25.185], [6.29, 4.701, 23.178], [4.534, 1.846, 25.18], [4.637, 6.092, 21.403], [4.533, 3.287, 23.654], [6.29, 9.95, 23.172], [0.991, 2.271, 20.026], [1.032, 8.537, 23.652], [1.031, 7.098, 25.185], [8.033, 8.539, 23.653], [1.222, 7.615, 19.523], [6.306, 1.05, 19.358], [0.917, 7.116, 17.682], [8.06, 3.502, 21.525], [1.147, 8.764, 21.487], [9.783, 11.199, 24.758], [2.765, 10.151, 21.055], [9.847, 3.68, 19.578], [5.732, 5.882, 18.968], [2.784, 7.423, 23.37], [6.285, 11.202, 24.757], [9.785, 9.951, 23.171], [4.507, 8.758, 21.53], [6.327, 5.009, 21.078], [8.041, 8.876, 21.504], [1.032, 3.29, 23.662], [8.035, 3.291, 23.659], [2.782, 11.198, 24.757], [8.038, 4.657, 25.136], [8.098, 11.317, 21.075], [9.868, 1.181, 19.265], [2.782, 5.951, 24.762], [6.286, 2.173, 23.367], [-0.389, 8.92, 19.388], [4.534, 7.099, 25.188], [8.036, 9.905, 25.128], [4.579, 7.478, 19.927], [2.782, 9.95, 23.17], [0.786, 6.042, 20.766], [8.512, 0.812, 13.034], [9.875, 4.839, 17.094], [5.619, 4.713, 15.898], [1.019, 10.27, 17.434], [4.57, 9.473, 13.671], [4.538, 11.244, 21.178], [0.712, 4.911, 14.582], [4.0, 5.31, 13.464], [8.025, 10.594, 17.247], [0.856, 7.535, 14.963], [7.847, 4.657, 14.264], [4.514, 10.292, 17.568], [2.143, 2.841, 13.468], [8.092, 7.389, 18.42], [2.942, 6.319, 19.53], [5.944, 1.399, 12.97], [2.797, 5.074, 17.197], [4.601, 2.321, 15.101]]}, "run_times": ["melt and quench of 2 cells with the learned potential PET-MAD, 64 runs (162 atoms): 3,650 to 7,437 s each on 4 vCPUs (AMD EPYC).", "r²SCAN relaxation, 106 runs (162 atoms): 187 to 972 s each on 16 vCPUs (AMD EPYC, Intel Xeon).", "HSE06 single point, 4 runs (162 atoms): 448 to 1,031 s each on 16 vCPUs (AMD EPYC, Intel Xeon).", "r²SCAN relaxation (162 atoms): 435 s on 16 vCPUs (AMD EPYC)."]}